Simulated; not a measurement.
{"formula": "BaYCuSe3", "space_group": "Cmcm", "property": "point defect", "of": {"defect": "Zr on Y's site"}, "method": {"name": "r²SCAN+rVV10 supercell at one k-point, searched from several starting structures in PBEsol, corrected for its size, and set against HSE06's band edges", "program": "VASP 6.6.1, with our DFT code for the band edges and the permittivity, and pydefect 0.10.1 for the correction"}, "notes": ["Charges from +1 to −1 were calculated, in a supercell of 60 atoms whose images lie 10.6 Å apart. There, at one mean-value k-point, away from Γ, VASP relaxed eleven defect structures with PBEsol, and then, with r²SCAN+rVV10, the best at each charge that the defect held. A relaxation stops, often at its first step in the second functional, once it is predicted to gain under 4 meV more in the first or 8 meV in the second, and that gain is counted. One that runs out of steps may have up to 50 meV left. The size correction (after Kumagai and Oba) uses a static permittivity of 12.4 to 15.9 by axis.", "The remaining notes are on the crystal's structure and ground state.", "r²SCAN+rVV10 puts Cu's and Ag's filled d levels too high, so such a compound's gap is typically 0.6 to 1.1 eV too narrow, and can close."], "caution": "Some of these results are doubtful; see the notes after them.", "values": {"host_band_gap_eV": 1.78, "stable_charges": [1, 0], "further_charges_may_be_stable": true, "transition_levels": [{"charges": "+1/0", "above_valence_band_eV": 1.39, "below_conduction_band_eV": 0.39, "kind": "electron localised at the defect"}], "formation_energy_with_fermi_level_at_valence_band_top_eV": {"+1": -0.74, "0": 0.65, "-1": 3.0}, "formation_energy_with_fermi_level_in_mid_gap_eV": 0.14, "growth_for_these_energies": {"favours_the_defect": "most", "chemical_potentials_from_elements_at_0_K_eV": {"Zr": -2.54, "Y": -3.88}, "in_equilibrium_with": ["elemental Cu", "solid BaZrSe₃ from the Materials Project"]}, "unpaired_electrons": {"+1": 0, "0": 1}, "capture_of_a_carrier": {"charge_before": 0, "captures": "hole", "zero_phonon_line_eV": 1.39, "relaxation_energy_eV": 0.27, "mean_phonon_energy_meV": 20, "huang_rhys_factor": 13.3, "classical_barrier_to_nonradiative_capture_eV": 1.19, "emission_peak_if_radiative_eV": 1.12, "emission_width_at_300_K_eV": 0.28}}, "structure": {"cell": {"a": 4.148, "b": 13.908, "c": 10.591}, "sites": [["Ba", "4c", 0, 0.2538, 0.25], ["Y", "4a", 0, 0, 0], ["Cu", "4c", 0, 0.533, 0.25], ["Se", "4c", 0, 0.9321, 0.25], ["Se", "8f", 0, 0.3648, 0.5616]], "relaxed_in": "r²SCAN+rVV10", "starting_structure": "a calculated one from the Materials Project"}, "ground_state": {"method": "r²SCAN+rVV10", "program": "our DFT code", "energy_above_hull_meV_per_atom": 0, "magnetic_order": "none"}, "notes_on_the_results": {"notes": ["Aligned by the mean electrostatic potential, HSE06's valence-band top lies 0.50 eV below r²SCAN+rVV10's, and its conduction-band bottom 0.09 eV above r²SCAN+rVV10's, whose gap is 1.19 eV with the supercell's settings. Unless it is said below, a deep level stays put while those edges move, so its depth changes by that edge's shift.", "At the level (+1/0) the electron is localised on a single Zr (one with 6 Se neighbours). Its energy is taken from the orbital that it fills, in the distorted cell with that orbital empty, since r²SCAN would spread it out, and moves with the conduction-band bottom from r²SCAN to HSE06. It isn't known whether the defect can turn negative, since no starting structure put a second electron into the first one's distortion.", "At a charge of +1, it has 6 Se at 2.74 Å and 4 Cu at 3.36 Å, where Y had 6 Se at 2.81 to 2.87 Å and 4 Cu at 3.39 Å. At a charge of 0 the defect has the localised electron. 63% of its orbital is on one Zr. The Zr's 6 bonds to Se, of 2.74 Å, change by between −0.01 and +0.07 Å.", "At a charge of 0 the defect can capture a hole from the valence-band top, which frees 1.39 eV. The atoms then move, by 2.0 amu^½ Å in mass-weighted distance, and give 0.27 eV to phonons, so the emission peaks at 1.12 eV. Of that relaxation, 0.13 eV is the correction for the cell's size, mostly for the ions' polarisation beyond it. The motion and its forces are only those within the cell. By the forces that set off that motion, the phonons' mean energy is 20 meV, and so the Huang–Rhys factor is 13. That makes the band 0.17 eV wide at half its height in the cold, and 0.28 eV at 300 K. The two states' parabolas cross 1.2 eV up, which is the classical barrier to capture without light. Any error in HSE06's gap passes into these energies. Stiff modes rule the phonons' mean energy, so the Huang–Rhys factor is a lower bound. This isn't the light of a transition within Zr's own d or f shells, which wasn't calculated. In our tests in GaN, this method's emission peaks were 0.15 to 0.9 eV too low.", "Where Zr has a partly filled d or f shell, its levels are less sure, since r²SCAN misplaces such a shell. At a charge of −1 the extra electrons spread widely from each of the search's usual starting structures that settled in PBEsol, whose conduction band lies too low. So four distorted starting structures were relaxed again at a k-point where that band lies 0.48 eV higher. None gave a settled structure with those electrons localised in the gap. A DX centre isn't ruled out.", "With the Fermi level less than 0.74 eV above the valence-band top its energy is below zero, so it would form until it had pushed the Fermi level back.", "At a charge of −1, where it isn't stable, the last carriers may be the band's own, which only so small a cell holds near the defect. Only the nearest neighbours are listed, so longer bonds may be left out."], "on_the_method": {"known_error": "Twenty donors' levels were 0.15 eV from measured ones on average, but the seven deeper than 0.1 eV were 0.4 off and the worst 1.4; formation energies were 0.5 eV off for Schottky and Frenkel pairs, nearly all in halides, and a like calculation of neutral oxygen vacancies was 0.8 eV off."}}, "run_times": {"this_property": ["Our DFT code, r²SCAN single point, 2 runs (12 atoms): 16 s (144 k-points) and 19 s (48 k-points) on 4 vCPUs (AMD EPYC).", "Our DFT code, r²SCAN single point with band energies, 2 runs (12 atoms, 48 k-points): 17 s (bands at 8 k-points) and 29 s (bands at 52 k-points) on 4 vCPUs (AMD EPYC).", "Our DFT code, HSE06 single point with band energies (12 atoms, 81 k-points, bands at 2 k-points): 4.0 min on 16 vCPUs (AMD EPYC).", "Our DFT code, r²SCAN single point with band energies (12 atoms, 96 k-points, bands at 4 k-points): 18 s on 4 vCPUs (AMD EPYC).", "Our DFT code, r²SCAN DFPT Γ-point phonons, permittivity and Born charges with their ground state (12 atoms, 96 k-points, further k-points of its own for the field's response): 79 s on 16 vCPUs (AMD EPYC).", "pydefect, finite-size charge corrections, 17 runs: 2 to 4 s each on 4 vCPUs (AMD EPYC), summing to 48 s.", "Its runs, timed or not, include those on the perfect crystal, and any on an element, but not those behind its hull of competing phases."]}}